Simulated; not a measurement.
{"formula": "Sc3Rh2Si2", "space_group": "Pbcm", "property": "electric field gradients and quadrupole couplings", "method": {"name": "r²SCAN", "program": "dft", "known_error": "In our tests on 74 crystals, none a known magnet or with a U, 83 quadrupole couplings lay typically 10% from the measured ones, but small ones can be far off, and in four salts with nearly degenerate d orbitals Fe's Mössbauer splittings were mostly 1.6 to 3 times too large."}, "notes": ["The gradients are for atoms at rest. Vzz is the tensor's principal value of largest size. A coupling is the size of eQVzz/h, for the isotope's tabulated quadrupole moment Q (Stone, IAEA, INDC(NDS)-0833, 2021). A site's number counts its element's sites in the structure's order.", "The gradients are those of the magnetic state, whose order, uneven filling of the orbitals or slight distortion can give a site a gradient or an asymmetry that the structure's symmetry forbids. Where it makes a site's atoms differ, the largest is given. An NQR line leaves out the hyperfine field of that order, which would split it."], "caution": "Some of these results are doubtful; see the notes after them.", "values": {"sites": {"Sc1": {"Vzz_1e21_V_per_m2": -1.79, "asymmetry": 0.11, "Vzz_axis": "at 56° to its shortest bond (to Rh)", "isotope": "45Sc", "quadrupole_coupling_size_MHz": 9.52, "highest_NQR_line_MHz": 2.04}, "Sc2": {"Vzz_1e21_V_per_m2": 3.24, "asymmetry": 0.9, "Vzz_axis": "at 84° to its shortest bond (to Rh)", "isotope": "45Sc", "quadrupole_coupling_size_MHz": 17.3, "highest_NQR_line_MHz": 3.37}, "Rh": {"Vzz_1e21_V_per_m2": 13.1, "asymmetry": 0.39}, "Si1": {"Vzz_1e21_V_per_m2": -3.65, "asymmetry": 0.25}, "Si2": {"Vzz_1e21_V_per_m2": 1.22, "asymmetry": 0.47}}}, "structure": {"cell": {"a": 5.294, "b": 7.451, "c": 12.471}, "sites": [["Sc", "4d", 0.1247, 0.2396, 0.25], ["Sc", "8e", 0.3566, 0.6014, 0.104], ["Rh", "8e", 0.15, 0.5328, 0.5907], ["Si", "4c", 0.1234, 0.25, 0], ["Si", "4d", 0.3778, 0.8848, 0.25]], "relaxed_in": "r²SCAN", "starting_structure": "a guess, made by putting other elements into another crystal's structure, and relaxing or resizing it with learned potentials"}, "ground_state": {"method": "r²SCAN", "program": "dft", "energy_above_hull_meV_per_atom": 57, "magnetic_order": "ferromagnetic", "kind_of_order_is_decided_in_this_method": false}, "notes_on_the_results": {"notes": ["At Rh, Si1 and Si2, a coarser mesh of k-points may change the gradient by up to a quarter, or by 0.04 × 10²¹ V/m² where it is small.", "Where the asymmetry is near 1, Vzz's sign and axis say little.", "The remaining notes are on the crystal's structure and ground state.", "The magnetic order is undecided, since the lowest states are too close to rank with confidence. DFT often gives a metal weak moments that the real one lacks, so this one's may not be real."]}, "run_times": {"this_property": ["r²SCAN single point with electric field gradients, 2 runs (28 atoms, spin-polarised): 1.8 min (120 k-points) and 2.6 min (210 k-points) on 16 vCPUs (Intel Xeon)."]}}